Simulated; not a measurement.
{"material": "amorphous Nb₀.₈Y₀.₂O₂.₃ on 4H-SiC", "family": "amorphous insulators on GaN and silicon carbide", "design": {"channel": "4H-SiC", "host": "Nb", "guest": "Y", "share": 0.2, "nitrogen": 0}, "what": "one periodic stack of amorphous Nb₀.₈Y₀.₂O₂.₃ and 4H-SiC(0001), with two interfaces", "formula": "Nb24Y6C120H24O81Si120", "method": "Quenched from the melt with the learned potential PET-MAD, and partly relaxed in r²SCAN with the channel's inner planes held. The barriers use this stack's line-up, HSE06 edges for the channel, and dielectric-dependent PBE0 edges for the vibrating glass. The channel is two mirrored halves, whose backs are capped with hydrogen and face each other across a gap.", "check_against_measurements": {"summary": "Barriers for holes were compared with 18 photoemission values from three groups, mostly of simple oxides on GaN. A change of insulator within one group's values was 0.63 eV off, against 1.03 eV for predicting no change, but among the metal oxides alone it was hardly better than predicting no change. Barriers for electrons failed the same check (1.6 eV off, no better than no change), and oxynitrides, the interface's own dipole and the other properties are unchecked.", "properties": {"barrier for holes": {"bar": "missed, with an error in a change of 0.63 eV, where 0.5 was allowed and predicting no change gives 1.03", "least_change_taken_as_resolved": "0.65 eV"}}, "failed": {"barrier for electrons": "an error in a change of 1.63 eV, against a bar of 0.50 and 1.60 for predicting no change"}}, "known_limit": "Against 12 measured cases on GaN and SiC, ten of this method's conduction edges were within about 0.8 eV, as often high as low. MgO's was about 3 eV too low, and that of an oxide of Al and Ti 1.5 eV too high. So a change in the barrier for electrons between insulators was no better than predicting none.", "caveats": ["By our own rule, a cell is partly crystallised if its cations' strongest Bragg peak is over half a perfect crystal's. Glassy ones have 0.15 to 0.4 of it, and some lie between.", "The hybrid's gaps of these glasses can miss those of real films by about 2 eV either way. Silica's is 9.9 eV against a measured 8.9 (Afanas'ev and Stesmans, 2000), and MgO's barriers on GaN are 2.3 eV for holes and 0.1 for electrons, against a measured 1.2 and 2.8 (Supardan and colleagues, 2019)."], "quench_ps": 13.8, "partly_crystallised": false, "strongest_bragg_peak_of_the_cations": 0.28, "barriers_ev": {"electrons": -0.445, "holes": 2.611}, "r2scan_gap_at_one_k_point_ev": 1.665, "largest_force_left_ev_angstrom": 0.275, "structure_from_learned_potential": {"lattice_angstrom": [[9.228, 5.328, 0.0], [-9.228, 5.328, 0.0], [0.0, 0.0, 48.413]], "sites_fractional": [["Si", 0.9965, 0.4995, 0.5672], ["Si", 0.1674, 0.8354, 0.5656], ["Si", 0.0017, 0.003, 0.5672], ["Si", 0.1676, 0.3321, 0.5664], ["Si", 0.3336, 0.6682, 0.5669], ["Si", 0.3337, 0.1673, 0.5651], ["Si", 0.5005, 0.4985, 0.5656], ["Si", 0.6622, 0.8321, 0.5676], ["Si", 0.4981, 1.0, 0.565], ["Si", 0.6654, 0.3319, 0.5652], ["Si", 0.8335, 0.6632, 0.5672], ["Si", 0.8303, 0.1654, 0.5656], ["C", 0.1649, 0.6656, 0.5539], ["C", 0.333, 0.0009, 0.5522], ["C", 0.1669, 0.1666, 0.5526], ["C", 0.3335, 0.5007, 0.5537], ["C", 0.4988, 0.8336, 0.5528], ["C", 0.4999, 0.3327, 0.5522], ["C", 0.6676, 0.6673, 0.5542], ["C", 0.8321, 0.9983, 0.5541], ["C", 0.6651, 0.166, 0.5522], ["C", 0.8321, 0.4984, 0.5527], ["C", 0.9983, 0.8333, 0.5541], ["C", 1.0, 0.3337, 0.5541], ["Si", 0.1662, 0.6663, 0.5146], ["Si", 0.3332, 0.0001, 0.5137], ["Si", 0.1666, 0.1665, 0.514], ["Si", 0.3333, 0.5002, 0.5144], ["Si", 0.4998, 0.8333, 0.5142], ["Si", 0.5, 0.3332, 0.5138], ["Si", 0.6671, 0.6671, 0.5147], ["Si", 0.8329, 0.9993, 0.5147], ["Si", 0.6663, 0.1665, 0.5138], ["Si", 0.8331, 0.4998, 0.5141], ["Si", 0.9993, 0.8334, 0.5146], ["Si", 0.0, 0.3336, 0.5146], ["C", 0.1667, 0.5, 0.5012], ["C", 0.3333, 0.8333, 0.5012], ["C", 0.1667, 1.0, 0.5012], ["C", 0.3333, 0.3333, 0.5012], ["C", 0.5, 0.6667, 0.5012], ["C", 0.5, 0.1667, 0.5012], ["C", 0.6667, 0.5, 0.5012], ["C", 0.8333, 0.8333, 0.5012], ["C", 0.6667, 1.0, 0.5012], ["C", 0.8333, 0.3333, 0.5012], ["C", 0.0, 0.6667, 0.5012], ["C", 0.0, 0.1667, 0.5012], ["Si", 0.1667, 0.5, 0.462], ["Si", 0.3333, 0.8333, 0.462], ["Si", 0.1667, 1.0, 0.462], ["Si", 0.3333, 0.3333, 0.462], ["Si", 0.5, 0.6667, 0.462], ["Si", 0.5, 0.1667, 0.462], ["Si", 0.6667, 0.5, 0.462], ["Si", 0.8333, 0.8333, 0.462], ["Si", 0.6667, 1.0, 0.462], ["Si", 0.8333, 0.3333, 0.462], ["Si", 0.0, 0.6667, 0.462], ["Si", 0.0, 0.1667, 0.462], ["C", 0.1667, 0.6667, 0.449], ["C", 0.3333, 0.0, 0.449], ["C", 0.1667, 0.1667, 0.449], ["C", 0.3333, 0.5, 0.449], ["C", 0.5, 0.8333, 0.449], ["C", 0.5, 0.3333, 0.449], ["C", 0.6667, 0.6667, 0.449], ["C", 0.8333, 0.0, 0.449], ["C", 0.6667, 0.1667, 0.449], ["C", 0.8333, 0.5, 0.449], ["C", 0.0, 0.8333, 0.449], ["C", 0.0, 0.3333, 0.449], ["Si", 0.1667, 0.6667, 0.41], ["Si", 0.3333, 0.0, 0.41], ["Si", 0.1667, 0.1667, 0.41], ["Si", 0.3333, 0.5, 0.41], ["Si", 0.5, 0.8333, 0.41], ["Si", 0.5, 0.3333, 0.41], ["Si", 0.6667, 0.6667, 0.41], ["Si", 0.8333, 0.0, 0.41], ["Si", 0.6667, 0.1667, 0.41], ["Si", 0.8333, 0.5, 0.41], ["Si", 0.0, 0.8333, 0.41], ["Si", 0.0, 0.3333, 0.41], ["C", 1.0, 0.5, 0.3971], ["C", 0.1667, 0.8333, 0.3971], ["C", 0.0, 0.0, 0.3971], ["C", 0.1667, 0.3333, 0.3971], ["C", 0.3333, 0.6667, 0.3971], ["C", 0.3333, 0.1667, 0.3971], ["C", 0.5, 0.5, 0.3971], ["C", 0.6667, 0.8333, 0.3971], ["C", 0.5, 1.0, 0.3971], ["C", 0.6667, 0.3333, 0.3971], ["C", 0.8333, 0.6667, 0.3971], ["C", 0.8333, 0.1667, 0.3971], ["Si", 1.0, 0.5, 0.358], ["Si", 0.1667, 0.8333, 0.358], ["Si", 0.0, 0.0, 0.358], ["Si", 0.1667, 0.3333, 0.358], ["Si", 0.3333, 0.6667, 0.358], ["Si", 0.3333, 0.1667, 0.358], ["Si", 0.5, 0.5, 0.358], ["Si", 0.6667, 0.8333, 0.358], ["Si", 0.5, 1.0, 0.358], ["Si", 0.6667, 0.3333, 0.358], ["Si", 0.8333, 0.6667, 0.358], ["Si", 0.8333, 0.1667, 0.358], ["C", 0.1667, 0.6667, 0.345], ["C", 0.3333, 0.0, 0.345], ["C", 0.1667, 0.1667, 0.345], ["C", 0.3333, 0.5, 0.345], ["C", 0.5, 0.8333, 0.345], ["C", 0.5, 0.3333, 0.345], ["C", 0.6667, 0.6667, 0.345], ["C", 0.8333, 0.0, 0.345], ["C", 0.6667, 0.1667, 0.345], ["C", 0.8333, 0.5, 0.345], ["C", 0.0, 0.8333, 0.345], ["C", 0.0, 0.3333, 0.345], ["H", 0.1667, 0.6667, 0.3229], ["H", 0.3333, 0.0, 0.3229], ["H", 0.1667, 0.1667, 0.3229], ["H", 0.3333, 0.5, 0.3229], ["H", 0.5, 0.8333, 0.3229], ["H", 0.5, 0.3333, 0.3229], ["H", 0.6667, 0.6667, 0.3229], ["H", 0.8333, 0.0, 0.3229], ["H", 0.6667, 0.1667, 0.3229], ["H", 0.8333, 0.5, 0.3229], ["H", 0.0, 0.8333, 0.3229], ["H", 0.0, 0.3333, 0.3229], ["Si", 0.999, 0.5059, 0.0009], ["Si", 0.1652, 0.8386, 0.0008], ["Si", 0.0008, 0.0041, 0.0032], ["Si", 0.1663, 0.334, 0.0001], ["Si", 0.3276, 0.6689, 0.9991], ["Si", 0.3352, 0.1702, 0.0009], ["Si", 0.4935, 0.5008, 0.9996], ["Si", 0.6688, 0.8383, 0.9987], ["Si", 0.5004, 0.0024, 0.9992], ["Si", 0.6684, 0.3415, 0.9993], ["Si", 0.8363, 0.6751, 0.9997], ["Si", 0.8303, 0.1662, 0.9991], ["C", 0.1656, 0.6715, 0.0136], ["C", 0.3337, 0.0023, 0.0131], ["C", 0.1686, 0.1706, 0.0141], ["C", 0.33, 0.5034, 0.0127], ["C", 0.4991, 0.8338, 0.0117], ["C", 0.5008, 0.3381, 0.0132], ["C", 0.6643, 0.6685, 0.0118], ["C", 0.8322, 0.0028, 0.0136], ["C", 0.6671, 0.1717, 0.0123], ["C", 0.8331, 0.5057, 0.0131], ["C", 0.0003, 0.837, 0.0143], ["C", 0.9982, 0.3352, 0.0117], ["Si", 0.1668, 0.6677, 0.0522], ["Si", 0.3335, 0.0003, 0.052], ["Si", 0.1674, 0.1676, 0.0525], ["Si", 0.3329, 0.5009, 0.0518], ["Si", 0.4998, 0.8331, 0.0513], ["Si", 0.5005, 0.3343, 0.052], ["Si", 0.666, 0.6669, 0.0514], ["Si", 0.8324, 0.0003, 0.0522], ["Si", 0.6668, 0.1677, 0.0515], ["Si", 0.833, 0.5008, 0.0519], ["Si", 1.0, 0.8334, 0.0526], ["Si", 0.9994, 0.3334, 0.0515], ["C", 0.1667, 0.5, 0.0649], ["C", 0.3333, 0.8333, 0.0649], ["C", 0.1667, 1.0, 0.0649], ["C", 0.3333, 0.3333, 0.0649], ["C", 0.5, 0.6667, 0.0649], ["C", 0.5, 0.1667, 0.0649], ["C", 0.6667, 0.5, 0.0649], ["C", 0.8333, 0.8333, 0.0649], ["C", 0.6667, 1.0, 0.0649], ["C", 0.8333, 0.3333, 0.0649], ["C", 0.0, 0.6667, 0.0649], ["C", 0.0, 0.1667, 0.0649], ["Si", 0.1667, 0.5, 0.104], ["Si", 0.3333, 0.8333, 0.104], ["Si", 0.1667, 1.0, 0.104], ["Si", 0.3333, 0.3333, 0.104], ["Si", 0.5, 0.6667, 0.104], ["Si", 0.5, 0.1667, 0.104], ["Si", 0.6667, 0.5, 0.104], ["Si", 0.8333, 0.8333, 0.104], ["Si", 0.6667, 1.0, 0.104], ["Si", 0.8333, 0.3333, 0.104], ["Si", 0.0, 0.6667, 0.104], ["Si", 0.0, 0.1667, 0.104], ["C", 0.1667, 0.6667, 0.117], ["C", 0.3333, 0.0, 0.117], ["C", 0.1667, 0.1667, 0.117], ["C", 0.3333, 0.5, 0.117], ["C", 0.5, 0.8333, 0.117], ["C", 0.5, 0.3333, 0.117], ["C", 0.6667, 0.6667, 0.117], ["C", 0.8333, 0.0, 0.117], ["C", 0.6667, 0.1667, 0.117], ["C", 0.8333, 0.5, 0.117], ["C", 0.0, 0.8333, 0.117], ["C", 0.0, 0.3333, 0.117], ["Si", 0.1667, 0.6667, 0.156], ["Si", 0.3333, 0.0, 0.156], ["Si", 0.1667, 0.1667, 0.156], ["Si", 0.3333, 0.5, 0.156], ["Si", 0.5, 0.8333, 0.156], ["Si", 0.5, 0.3333, 0.156], ["Si", 0.6667, 0.6667, 0.156], ["Si", 0.8333, 0.0, 0.156], ["Si", 0.6667, 0.1667, 0.156], ["Si", 0.8333, 0.5, 0.156], ["Si", 0.0, 0.8333, 0.156], ["Si", 0.0, 0.3333, 0.156], ["C", 1.0, 0.5, 0.1689], ["C", 0.1667, 0.8333, 0.1689], ["C", 0.0, 0.0, 0.1689], ["C", 0.1667, 0.3333, 0.1689], ["C", 0.3333, 0.6667, 0.1689], ["C", 0.3333, 0.1667, 0.1689], ["C", 0.5, 0.5, 0.1689], ["C", 0.6667, 0.8333, 0.1689], ["C", 0.5, 1.0, 0.1689], ["C", 0.6667, 0.3333, 0.1689], ["C", 0.8333, 0.6667, 0.1689], ["C", 0.8333, 0.1667, 0.1689], ["Si", 1.0, 0.5, 0.208], ["Si", 0.1667, 0.8333, 0.208], ["Si", 0.0, 0.0, 0.208], ["Si", 0.1667, 0.3333, 0.208], ["Si", 0.3333, 0.6667, 0.208], ["Si", 0.3333, 0.1667, 0.208], ["Si", 0.5, 0.5, 0.208], ["Si", 0.6667, 0.8333, 0.208], ["Si", 0.5, 1.0, 0.208], ["Si", 0.6667, 0.3333, 0.208], ["Si", 0.8333, 0.6667, 0.208], ["Si", 0.8333, 0.1667, 0.208], ["C", 0.1667, 0.6667, 0.2211], ["C", 0.3333, 0.0, 0.2211], ["C", 0.1667, 0.1667, 0.2211], ["C", 0.3333, 0.5, 0.2211], ["C", 0.5, 0.8333, 0.2211], ["C", 0.5, 0.3333, 0.2211], ["C", 0.6667, 0.6667, 0.2211], ["C", 0.8333, 0.0, 0.2211], ["C", 0.6667, 0.1667, 0.2211], ["C", 0.8333, 0.5, 0.2211], ["C", 0.0, 0.8333, 0.2211], ["C", 0.0, 0.3333, 0.2211], ["H", 0.1667, 0.6667, 0.2432], ["H", 0.3333, 0.0, 0.2432], ["H", 0.1667, 0.1667, 0.2432], ["H", 0.3333, 0.5, 0.2432], ["H", 0.5, 0.8333, 0.2432], ["H", 0.5, 0.3333, 0.2432], ["H", 0.6667, 0.6667, 0.2432], ["H", 0.8333, 0.0, 0.2432], ["H", 0.6667, 0.1667, 0.2432], ["H", 0.8333, 0.5, 0.2432], ["H", 0.0, 0.8333, 0.2432], ["H", 0.0, 0.3333, 0.2432], ["O", 0.1778, 0.3242, 0.9665], ["O", 0.52, 0.0946, 0.8982], ["O", 0.66, 0.3248, 0.5993], ["O", 0.893, 0.6164, 0.7065], ["Y", 0.674, 0.5463, 0.9396], ["O", 0.5044, 0.4802, 0.599], ["O", 0.1863, 0.0278, 0.6448], ["O", 0.0597, 0.5361, 0.9128], ["Nb", 0.0526, 0.9288, 0.9384], ["Nb", 0.8773, 0.5409, 0.6299], ["Y", 0.9993, 0.6224, 0.8238], ["O", 0.589, 0.239, 0.8255], ["O", 0.0175, 0.7428, 0.8621], ["Nb", 0.9974, 0.309, 0.787], ["Nb", 0.8645, 0.4648, 0.7338], ["O", 0.287, 0.4281, 0.9128], ["O", 0.4968, 0.166, 0.6396], ["O", 0.033, 0.534, 0.6572], ["O", 0.7717, 0.6052, 0.8994], ["O", 0.8775, 0.36, 0.8091], ["O", 0.4809, 0.67, 0.6522], ["O", 0.6881, 0.857, 0.965], ["O", 0.4144, 0.7089, 0.8739], ["O", 0.9644, 0.717, 0.6511], ["Nb", 0.0508, 0.6794, 0.6828], ["O", 0.8866, 0.916, 0.9218], ["O", 0.7664, 0.3721, 0.8866], ["O", 0.0422, 0.7584, 0.9203], ["O", 0.9814, 0.502, 0.6008], ["O", 0.1527, 0.8384, 0.9663], ["O", 0.6706, 0.3578, 0.9654], ["O", 0.7387, 0.9742, 0.7465], ["Nb", 0.4481, 0.8998, 0.8946], ["O", 0.6808, 0.4769, 0.6445], ["O", 0.5089, 0.7585, 0.7816], ["O", 0.0538, 0.194, 0.7629], ["O", 0.8088, 0.162, 0.599], ["O", 0.4757, 0.4909, 0.9655], ["O", 0.6211, 0.9151, 0.9129], ["Nb", 0.3111, 0.9835, 0.6268], ["O", 0.3384, 0.3165, 0.6442], ["O", 0.2731, 0.5646, 0.7559], ["Nb", 0.5407, 0.9084, 0.7585], ["Nb", 0.6411, 0.3716, 0.8575], ["O", 0.0963, 0.3089, 0.8676], ["O", 0.3611, 0.9001, 0.8595], ["O", 0.4189, 0.6004, 0.8276], ["O", 0.2153, 0.813, 0.7019], ["O", 0.312, 0.8241, 0.9211], ["O", 0.3438, 0.677, 0.6002], ["O", 0.8467, 0.693, 0.9664], ["O", 0.0967, 0.537, 0.7081], ["O", 0.1883, 0.1057, 0.9238], ["O", 0.3406, 0.8492, 0.6447], ["Nb", 0.1464, 0.6634, 0.9422], ["O", 0.9993, 0.4953, 0.8616], ["O", 0.4832, 0.3455, 0.9233], ["O", 0.2958, 0.0908, 0.7743], ["Nb", 0.2375, 0.6917, 0.7329], ["O", 0.0184, 0.0263, 0.6006], ["Nb", 0.7078, 0.139, 0.8167], ["Y", 0.9645, 0.3225, 0.6797], ["O", 0.8226, 0.1472, 0.9653], ["O", 0.0582, 0.8246, 0.7987], ["O", 0.806, 0.3173, 0.6461], ["O", 0.9659, 0.393, 0.7567], ["O", 0.7636, 0.5293, 0.8384], ["O", 0.177, 0.4056, 0.8045], ["Nb", 0.3069, 0.3185, 0.9388], ["O", 0.8394, 0.6442, 0.6006], ["O", 0.5971, 0.0972, 0.7789], ["O", 0.0245, 0.9297, 0.7425], ["O", 0.6405, 0.8248, 0.6009], ["O", 0.0271, 0.2017, 0.6507], ["Nb", 0.9407, 0.0514, 0.7384], ["O", 0.2962, 0.6625, 0.9654], ["O", 0.9724, 0.1476, 0.7067], ["O", 0.6365, 0.9935, 0.645], ["Nb", 0.1545, 0.8997, 0.7672], ["O", 0.5782, 0.9411, 0.8254], ["Y", 0.5156, 0.2652, 0.7813], ["O", 0.454, 0.8095, 0.726], ["Nb", 0.1411, 0.1759, 0.6276], ["O", 0.8768, 0.1804, 0.9113], ["O", 0.7892, 0.1713, 0.8539], ["O", 0.2354, 0.6984, 0.8156], ["Nb", 0.7815, 0.0067, 0.9355], ["O", 0.4469, 0.4351, 0.7818], ["Nb", 0.6759, 0.1564, 0.6261], ["Y", 0.3305, 0.4673, 0.8685], ["O", 0.0093, 0.0062, 0.9695], ["O", 0.4949, 0.0054, 0.5991], ["Nb", 0.488, 0.792, 0.6287], ["O", 0.3265, 0.8679, 0.7608], ["O", 0.8028, 0.3192, 0.7093], ["O", 0.3393, 0.1703, 0.5993], ["O", 0.706, 0.4159, 0.7554], ["Nb", 0.9295, 0.3003, 0.8787], ["Nb", 0.3995, 0.7776, 0.8365], ["Nb", 0.5063, 0.3546, 0.6267], ["O", 0.1698, 0.3198, 0.5999], ["Nb", 0.9411, 0.6089, 0.8888], ["O", 0.0059, 0.5279, 0.9673], ["Nb", 0.3668, 0.5445, 0.7889], ["Y", 0.5131, 0.1692, 0.9398], ["O", 0.5035, 0.0077, 0.9662], ["O", 0.0718, 0.6826, 0.7514], ["O", 0.1839, 0.8564, 0.5989], ["O", 0.8524, 0.1153, 0.7997], ["O", 0.4788, 0.3842, 0.8639], ["O", 0.3428, 0.1759, 0.9674]]}, "structure_after_r2scan": {"lattice_angstrom": [[9.228, 5.328, 0.0], [-9.228, 5.328, 0.0], [0.0, 0.0, 48.413]], "sites_fractional": [["Si", 0.9977, 0.4985, 0.5669], ["Si", 0.1684, 0.8349, 0.5654], ["Si", 0.0024, 0.0021, 0.5669], ["Si", 0.1685, 0.3314, 0.5664], ["Si", 0.3343, 0.6672, 0.5667], ["Si", 0.3343, 0.1666, 0.565], ["Si", 0.5014, 0.4975, 0.5656], ["Si", 0.6634, 0.8314, 0.5673], ["Si", 0.4988, 0.999, 0.5648], ["Si", 0.6662, 0.3307, 0.5651], ["Si", 0.8345, 0.6624, 0.5672], ["Si", 0.8308, 0.1645, 0.5655], ["C", 0.1658, 0.6652, 0.554], ["C", 0.3337, 0.0003, 0.5522], ["C", 0.1676, 0.1661, 0.5526], ["C", 0.3343, 0.4998, 0.5538], ["C", 0.4995, 0.8328, 0.5528], ["C", 0.5007, 0.3319, 0.5523], ["C", 0.6686, 0.6665, 0.5543], ["C", 0.8329, 0.9978, 0.5541], ["C", 0.6657, 0.1651, 0.5523], ["C", 0.8327, 0.4977, 0.5529], ["C", 0.9991, 0.8326, 0.5542], ["C", 0.0006, 0.3327, 0.5542], ["Si", 0.1664, 0.6661, 0.5145], ["Si", 0.3334, 0.0001, 0.5137], ["Si", 0.1667, 0.1664, 0.514], ["Si", 0.3334, 0.5, 0.5144], ["Si", 0.4999, 0.8331, 0.5141], ["Si", 0.5, 0.3329, 0.5137], ["Si", 0.6673, 0.6669, 0.5146], ["Si", 0.8331, 0.9992, 0.5146], ["Si", 0.6663, 0.1663, 0.5137], ["Si", 0.8332, 0.4996, 0.5141], ["Si", 0.9994, 0.8331, 0.5146], ["Si", 0.0002, 0.3334, 0.5145], ["C", 0.1667, 0.5, 0.5012], ["C", 0.3333, 0.8333, 0.5012], ["C", 0.1667, 1.0, 0.5012], ["C", 0.3333, 0.3333, 0.5012], ["C", 0.5, 0.6667, 0.5012], ["C", 0.5, 0.1667, 0.5012], ["C", 0.6667, 0.5, 0.5012], ["C", 0.8333, 0.8333, 0.5012], ["C", 0.6667, 1.0, 0.5012], ["C", 0.8333, 0.3333, 0.5012], ["C", 0.0, 0.6667, 0.5012], ["C", 0.0, 0.1667, 0.5012], ["Si", 0.1667, 0.5, 0.462], ["Si", 0.3333, 0.8333, 0.462], ["Si", 0.1667, 1.0, 0.462], ["Si", 0.3333, 0.3333, 0.462], ["Si", 0.5, 0.6667, 0.462], ["Si", 0.5, 0.1667, 0.462], ["Si", 0.6667, 0.5, 0.462], ["Si", 0.8333, 0.8333, 0.462], ["Si", 0.6667, 1.0, 0.462], ["Si", 0.8333, 0.3333, 0.462], ["Si", 0.0, 0.6667, 0.462], ["Si", 0.0, 0.1667, 0.462], ["C", 0.1667, 0.6667, 0.449], ["C", 0.3333, 0.0, 0.449], ["C", 0.1667, 0.1667, 0.449], ["C", 0.3333, 0.5, 0.449], ["C", 0.5, 0.8333, 0.449], ["C", 0.5, 0.3333, 0.449], ["C", 0.6667, 0.6667, 0.449], ["C", 0.8333, 0.0, 0.449], ["C", 0.6667, 0.1667, 0.449], ["C", 0.8333, 0.5, 0.449], ["C", 0.0, 0.8333, 0.449], ["C", 0.0, 0.3333, 0.449], ["Si", 0.1667, 0.6667, 0.41], ["Si", 0.3333, 0.0, 0.41], ["Si", 0.1667, 0.1667, 0.41], ["Si", 0.3333, 0.5, 0.41], ["Si", 0.5, 0.8333, 0.41], ["Si", 0.5, 0.3333, 0.41], ["Si", 0.6667, 0.6667, 0.41], ["Si", 0.8333, 0.0, 0.41], ["Si", 0.6667, 0.1667, 0.41], ["Si", 0.8333, 0.5, 0.41], ["Si", 0.0, 0.8333, 0.41], ["Si", 0.0, 0.3333, 0.41], ["C", 1.0, 0.5, 0.3971], ["C", 0.1667, 0.8333, 0.3971], ["C", 0.0, 0.0, 0.3971], ["C", 0.1667, 0.3333, 0.3971], ["C", 0.3333, 0.6667, 0.3971], ["C", 0.3333, 0.1667, 0.3971], ["C", 0.5, 0.5, 0.3971], ["C", 0.6667, 0.8333, 0.3971], ["C", 0.5, 1.0, 0.3971], ["C", 0.6667, 0.3333, 0.3971], ["C", 0.8333, 0.6667, 0.3971], ["C", 0.8333, 0.1667, 0.3971], ["Si", 1.0, 0.5, 0.358], ["Si", 0.1667, 0.8333, 0.358], ["Si", 0.0, 0.0, 0.358], ["Si", 0.1667, 0.3333, 0.358], ["Si", 0.3333, 0.6667, 0.358], ["Si", 0.3333, 0.1667, 0.358], ["Si", 0.5, 0.5, 0.358], ["Si", 0.6667, 0.8333, 0.358], ["Si", 0.5, 1.0, 0.358], ["Si", 0.6667, 0.3333, 0.358], ["Si", 0.8333, 0.6667, 0.358], ["Si", 0.8333, 0.1667, 0.358], ["C", 0.1667, 0.6667, 0.345], ["C", 0.3333, 0.0, 0.345], ["C", 0.1667, 0.1667, 0.345], ["C", 0.3333, 0.5, 0.345], ["C", 0.5, 0.8333, 0.345], ["C", 0.5, 0.3333, 0.345], ["C", 0.6667, 0.6667, 0.345], ["C", 0.8333, 0.0, 0.345], ["C", 0.6667, 0.1667, 0.345], ["C", 0.8333, 0.5, 0.345], ["C", 0.0, 0.8333, 0.345], ["C", 0.0, 0.3333, 0.345], ["H", 0.1667, 0.6667, 0.3229], ["H", 0.3333, 0.0, 0.3229], ["H", 0.1667, 0.1667, 0.3229], ["H", 0.3333, 0.5, 0.3229], ["H", 0.5, 0.8333, 0.3229], ["H", 0.5, 0.3333, 0.3229], ["H", 0.6667, 0.6667, 0.3229], ["H", 0.8333, 0.0, 0.3229], ["H", 0.6667, 0.1667, 0.3229], ["H", 0.8333, 0.5, 0.3229], ["H", 0.0, 0.8333, 0.3229], ["H", 0.0, 0.3333, 0.3229], ["Si", 0.9987, 0.5044, 0.0002], ["Si", 0.1644, 0.8358, 0.0004], ["Si", 0.0008, 0.0008, 0.0027], ["Si", 0.1666, 0.3311, 0.0002], ["Si", 0.329, 0.6681, 0.9993], ["Si", 0.3353, 0.1665, 0.0013], ["Si", 0.496, 0.497, 0.9992], ["Si", 0.6685, 0.8367, 0.9986], ["Si", 0.4997, 0.9991, 0.0002], ["Si", 0.666, 0.3322, 0.9992], ["Si", 0.834, 0.6709, 0.999], ["Si", 0.8311, 0.1644, 0.9995], ["C", 0.1656, 0.6693, 0.0132], ["C", 0.3324, 0.9988, 0.0133], ["C", 0.1679, 0.1673, 0.0139], ["C", 0.3316, 0.5014, 0.012], ["C", 0.4993, 0.8313, 0.012], ["C", 0.501, 0.3347, 0.0133], ["C", 0.6641, 0.6667, 0.0113], ["C", 0.8331, 0.0005, 0.0134], ["C", 0.6669, 0.1671, 0.0128], ["C", 0.8314, 0.5014, 0.0123], ["C", 0.9989, 0.8332, 0.0138], ["C", 0.9992, 0.3344, 0.0114], ["Si", 0.1667, 0.6674, 0.0521], ["Si", 0.3329, 0.9994, 0.0521], ["Si", 0.1672, 0.167, 0.0525], ["Si", 0.3333, 0.5005, 0.0516], ["Si", 0.4999, 0.8324, 0.0515], ["Si", 0.5006, 0.3339, 0.052], ["Si", 0.6659, 0.6665, 0.0512], ["Si", 0.8326, 0.9998, 0.0521], ["Si", 0.6668, 0.167, 0.0517], ["Si", 0.8326, 0.5001, 0.0516], ["Si", 0.9997, 0.8327, 0.0524], ["Si", 0.9996, 0.3334, 0.0514], ["C", 0.1667, 0.5, 0.0649], ["C", 0.3333, 0.8333, 0.0649], ["C", 0.1667, 1.0, 0.0649], ["C", 0.3333, 0.3333, 0.0649], ["C", 0.5, 0.6667, 0.0649], ["C", 0.5, 0.1667, 0.0649], ["C", 0.6667, 0.5, 0.0649], ["C", 0.8333, 0.8333, 0.0649], ["C", 0.6667, 1.0, 0.0649], ["C", 0.8333, 0.3333, 0.0649], ["C", 0.0, 0.6667, 0.0649], ["C", 0.0, 0.1667, 0.0649], ["Si", 0.1667, 0.5, 0.104], ["Si", 0.3333, 0.8333, 0.104], ["Si", 0.1667, 1.0, 0.104], ["Si", 0.3333, 0.3333, 0.104], ["Si", 0.5, 0.6667, 0.104], ["Si", 0.5, 0.1667, 0.104], ["Si", 0.6667, 0.5, 0.104], ["Si", 0.8333, 0.8333, 0.104], ["Si", 0.6667, 1.0, 0.104], ["Si", 0.8333, 0.3333, 0.104], ["Si", 0.0, 0.6667, 0.104], ["Si", 0.0, 0.1667, 0.104], ["C", 0.1667, 0.6667, 0.117], ["C", 0.3333, 0.0, 0.117], ["C", 0.1667, 0.1667, 0.117], ["C", 0.3333, 0.5, 0.117], ["C", 0.5, 0.8333, 0.117], ["C", 0.5, 0.3333, 0.117], ["C", 0.6667, 0.6667, 0.117], ["C", 0.8333, 0.0, 0.117], ["C", 0.6667, 0.1667, 0.117], ["C", 0.8333, 0.5, 0.117], ["C", 0.0, 0.8333, 0.117], ["C", 0.0, 0.3333, 0.117], ["Si", 0.1667, 0.6667, 0.156], ["Si", 0.3333, 0.0, 0.156], ["Si", 0.1667, 0.1667, 0.156], ["Si", 0.3333, 0.5, 0.156], ["Si", 0.5, 0.8333, 0.156], ["Si", 0.5, 0.3333, 0.156], ["Si", 0.6667, 0.6667, 0.156], ["Si", 0.8333, 0.0, 0.156], ["Si", 0.6667, 0.1667, 0.156], ["Si", 0.8333, 0.5, 0.156], ["Si", 0.0, 0.8333, 0.156], ["Si", 0.0, 0.3333, 0.156], ["C", 1.0, 0.5, 0.1689], ["C", 0.1667, 0.8333, 0.1689], ["C", 0.0, 0.0, 0.1689], ["C", 0.1667, 0.3333, 0.1689], ["C", 0.3333, 0.6667, 0.1689], ["C", 0.3333, 0.1667, 0.1689], ["C", 0.5, 0.5, 0.1689], ["C", 0.6667, 0.8333, 0.1689], ["C", 0.5, 1.0, 0.1689], ["C", 0.6667, 0.3333, 0.1689], ["C", 0.8333, 0.6667, 0.1689], ["C", 0.8333, 0.1667, 0.1689], ["Si", 1.0, 0.5, 0.208], ["Si", 0.1667, 0.8333, 0.208], ["Si", 0.0, 0.0, 0.208], ["Si", 0.1667, 0.3333, 0.208], ["Si", 0.3333, 0.6667, 0.208], ["Si", 0.3333, 0.1667, 0.208], ["Si", 0.5, 0.5, 0.208], ["Si", 0.6667, 0.8333, 0.208], ["Si", 0.5, 1.0, 0.208], ["Si", 0.6667, 0.3333, 0.208], ["Si", 0.8333, 0.6667, 0.208], ["Si", 0.8333, 0.1667, 0.208], ["C", 0.1667, 0.6667, 0.2211], ["C", 0.3333, 0.0, 0.2211], ["C", 0.1667, 0.1667, 0.2211], ["C", 0.3333, 0.5, 0.2211], ["C", 0.5, 0.8333, 0.2211], ["C", 0.5, 0.3333, 0.2211], ["C", 0.6667, 0.6667, 0.2211], ["C", 0.8333, 0.0, 0.2211], ["C", 0.6667, 0.1667, 0.2211], ["C", 0.8333, 0.5, 0.2211], ["C", 0.0, 0.8333, 0.2211], ["C", 0.0, 0.3333, 0.2211], ["H", 0.1667, 0.6667, 0.2432], ["H", 0.3333, 0.0, 0.2432], ["H", 0.1667, 0.1667, 0.2432], ["H", 0.3333, 0.5, 0.2432], ["H", 0.5, 0.8333, 0.2432], ["H", 0.5, 0.3333, 0.2432], ["H", 0.6667, 0.6667, 0.2432], ["H", 0.8333, 0.0, 0.2432], ["H", 0.6667, 0.1667, 0.2432], ["H", 0.8333, 0.5, 0.2432], ["H", 0.0, 0.8333, 0.2432], ["H", 0.0, 0.3333, 0.2432], ["O", 0.1816, 0.32, 0.9666], ["O", 0.519, 0.111, 0.8886], ["O", 0.662, 0.3226, 0.5995], ["O", 0.9214, 0.6143, 0.7055], ["Y", 0.6831, 0.5133, 0.9381], ["O", 0.5074, 0.4793, 0.5992], ["O", 0.1894, 0.0252, 0.6445], ["O", 0.102, 0.5137, 0.9168], ["Nb", 0.0414, 0.9116, 0.9381], ["Nb", 0.8802, 0.5378, 0.6293], ["Y", 0.0113, 0.6194, 0.8268], ["O", 0.5994, 0.2356, 0.827], ["O", 0.9745, 0.7626, 0.8565], ["Nb", 0.0038, 0.3015, 0.7895], ["Nb", 0.8873, 0.469, 0.7354], ["O", 0.3078, 0.4295, 0.9151], ["O", 0.4988, 0.1642, 0.6397], ["O", 0.0449, 0.523, 0.6575], ["O", 0.7291, 0.634, 0.8981], ["O", 0.903, 0.3756, 0.8118], ["O", 0.4869, 0.6674, 0.6511], ["O", 0.6871, 0.8595, 0.9647], ["O", 0.4499, 0.7301, 0.8736], ["O", 0.9807, 0.712, 0.6508], ["Nb", 0.0748, 0.6748, 0.6811], ["O", 0.8853, 0.9199, 0.9209], ["O", 0.7569, 0.4017, 0.9004], ["O", 0.0182, 0.729, 0.9186], ["O", 0.9837, 0.4997, 0.6009], ["O", 0.1521, 0.8349, 0.9654], ["O", 0.6633, 0.3302, 0.9652], ["O", 0.7426, 0.9446, 0.7521], ["Nb", 0.4457, 0.9063, 0.8896], ["O", 0.6853, 0.4753, 0.6444], ["O", 0.5023, 0.7682, 0.7924], ["O", 0.041, 0.1693, 0.7661], ["O", 0.8096, 0.1605, 0.599], ["O", 0.4843, 0.4791, 0.9648], ["O", 0.6214, 0.9576, 0.9146], ["Nb", 0.3139, 0.9803, 0.6265], ["O", 0.3417, 0.3145, 0.6442], ["O", 0.3026, 0.5643, 0.7579], ["Nb", 0.5505, 0.9056, 0.763], ["Nb", 0.6285, 0.3253, 0.8677], ["O", 0.1264, 0.3554, 0.8704], ["O", 0.343, 0.8731, 0.8559], ["O", 0.4309, 0.5884, 0.8304], ["O", 0.2375, 0.8057, 0.703], ["O", 0.3144, 0.8419, 0.9176], ["O", 0.3445, 0.6757, 0.6003], ["O", 0.8401, 0.6843, 0.9654], ["O", 0.1222, 0.5313, 0.7085], ["O", 0.1888, 0.0822, 0.9247], ["O", 0.337, 0.8431, 0.6452], ["Nb", 0.1528, 0.6606, 0.9416], ["O", 0.0027, 0.5346, 0.8699], ["O", 0.4801, 0.3218, 0.9228], ["O", 0.309, 0.0837, 0.7753], ["Nb", 0.255, 0.6888, 0.7325], ["O", 0.0196, 0.0238, 0.6006], ["Nb", 0.7335, 0.1611, 0.8275], ["Y", 0.9716, 0.313, 0.6803], ["O", 0.8269, 0.1491, 0.9656], ["O", 0.0741, 0.8128, 0.7991], ["O", 0.8097, 0.3145, 0.6468], ["O", 0.9814, 0.3867, 0.7585], ["O", 0.7631, 0.4961, 0.8501], ["O", 0.1898, 0.3861, 0.8049], ["Nb", 0.3151, 0.311, 0.9408], ["O", 0.8417, 0.6422, 0.6009], ["O", 0.6, 0.0885, 0.7774], ["O", 0.0374, 0.9208, 0.7432], ["O", 0.6432, 0.8242, 0.6008], ["O", 0.0297, 0.1924, 0.6512], ["Nb", 0.9401, 0.0307, 0.7402], ["O", 0.3006, 0.6673, 0.965], ["O", 0.9649, 0.1319, 0.7094], ["O", 0.6368, 0.992, 0.6448], ["Nb", 0.1686, 0.8938, 0.7679], ["O", 0.5994, 0.9656, 0.8348], ["Y", 0.5326, 0.2601, 0.7825], ["O", 0.4709, 0.8077, 0.7294], ["Nb", 0.1443, 0.1724, 0.6269], ["O", 0.9008, 0.1966, 0.9131], ["O", 0.8051, 0.237, 0.862], ["O", 0.2394, 0.6707, 0.8177], ["Nb", 0.7818, 0.0093, 0.9364], ["O", 0.467, 0.4347, 0.7833], ["Nb", 0.6782, 0.1558, 0.6261], ["Y", 0.3696, 0.4816, 0.8724], ["O", 0.0082, 0.9985, 0.9689], ["O", 0.4951, 0.0042, 0.5992], ["Nb", 0.4912, 0.7901, 0.628], ["O", 0.3326, 0.8557, 0.7626], ["O", 0.8227, 0.322, 0.711], ["O", 0.3404, 0.1694, 0.5994], ["O", 0.7291, 0.4191, 0.7572], ["Nb", 0.9825, 0.3577, 0.8891], ["Nb", 0.419, 0.7697, 0.8339], ["Nb", 0.5088, 0.3532, 0.6265], ["O", 0.1717, 0.3181, 0.6], ["Nb", 0.8899, 0.6343, 0.8837], ["O", 0.008, 0.5312, 0.9664], ["Nb", 0.3743, 0.5321, 0.7907], ["Y", 0.4986, 0.1389, 0.9384], ["O", 0.4992, 0.9983, 0.9673], ["O", 0.0833, 0.6701, 0.7509], ["O", 0.1854, 0.8547, 0.5989], ["O", 0.8582, 0.1215, 0.806], ["O", 0.4743, 0.3523, 0.8663], ["O", 0.3461, 0.1703, 0.9677]]}, "definitions": "The barrier for holes is the channel's valence edge less the insulator's, and that for electrons is the insulator's conduction edge less the channel's. By our own rule, the glass's valence edge passes over one filled level for every 20 anions, which in oxides usually puts it 0.2 to 0.7 eV under the highest, and with nitrogen can put it further. Its conduction edge passes over up to as many empty levels that are spread over fewer than ten atoms.", "run_times": ["r²SCAN and HSE06 on the channel's crystal (8 atoms): 8 s on 16 vCPUs (Intel Xeon).", "melt, quench and vibrations of the glass with PET-MAD, 6 runs (99 atoms): 2,454 to 2,585 s each on 4 vCPUs (AMD EPYC).", "r²SCAN relaxation of the glass in the DFT code, 6 runs (99 atoms): 217 to 1,347 s each on 16 vCPUs (AMD EPYC, Intel Xeon).", "levels of the glass in the DFT code, once with HSE06 and twice with dielectric-dependent PBE0, 6 runs (99 atoms): 314 to 1,065 s each on 16 vCPUs (AMD EPYC, Intel Xeon).", "melt and quench of the insulator on the channel with PET-MAD, 10 runs (279 atoms): 1,115 to 1,796 s each on 16 vCPUs (AMD EPYC).", "r²SCAN relaxation of the stack in the DFT code, 10 runs (375 atoms): 280 to 901 s each on 16 vCPUs (Intel Xeon)."]}